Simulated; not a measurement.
{"formula": "SnTaO3", "space_group": "C2", "property": "relaxed structure and formation energy", "method": {"name": "r²SCAN", "program": "dft", "known_error": "On oxides and halides in our tests, it missed measured formation enthalpies by 0.07 eV per atom and volumes by 1% on average. Its competing phases and elements may have used any of our builds. Put on one zero, their energies agreed within 0.13 meV per atom in nine of ten, but about one magnetic run in fifty ended in another state."}, "notes": ["A learned potential took the relaxation's first steps, and DFT finished it. No distortion of lower symmetry was looked for, except any that an order of spins or orbitals brings, so the crystal may be unstable against one.", "The values with spin–orbit coupling rest on a further run, with no atom moved. All the others leave it out.", "The hull is built from a list of measured and predicted phases of these elements, in the same method. Most of those were relaxed by a learned potential and then loosely by DFT, which in a few left the potential's cell as it was.", "In our tests the cohesive energies of 22 transition metals missed by 0.4 eV per atom on average, and a compound carries its elements' errors in proportion.", "A label such as Sn1 counts that element's sites, in the structure's order.", "The formation energy is relative to grey Sn, bcc Ta and O₂ molecules."], "caution": "Some of these results are doubtful; see the notes after them.", "values": {"formation_energy_eV_per_atom": -2.361, "energy_above_hull_meV_per_atom": 108, "cohesive_energy_eV_per_atom": 6.31, "band_gap_eV": 0.0, "states_at_fermi_level_per_eV_per_atom": 0.009, "unenhanced_sommerfeld_coefficient_mJ_per_K2_per_mol_of_atoms": 0.02, "density_g_per_cm3": 6.91, "volume_Å3_per_atom": 16.7, "magnetic_order": "none", "formation_energy_with_spin_orbit_eV_per_atom": -2.356, "band_gap_with_spin_orbit_eV": 0.0, "states_at_fermi_level_with_spin_orbit_per_eV_per_atom": 0.0, "dimensions_of_bonding": 3, "is_polar": true, "nearest_neighbours_Å": {"Ta–O": 1.92, "Sn–O": 2.29}, "neighbours": {"Sn1 and Sn2": "2 O at 2.29 to 2.31 Å (168 to 179° apart) and 3 Sn at 3.05 to 3.06 Å", "Ta1 and Ta2": "6 O at 1.92 to 2.02 Å [TaO₆ octahedron, angles 77 to 106°]", "O1 and O2": "2 Ta at 1.98 to 2.02 Å (99 to 102° apart) and 1 Sn at 2.29 to 2.31 Å", "O3": "2 Ta at 1.92 and 1.96 Å (103° apart)"}, "shortest_distances_of_other_pairs_Å": {"Ta–Ta": 3.04, "Sn–Ta": 3.83}, "lowest_mixture_of_other_formulas": [{"formula": "SnTa2O6", "space_group": "C2/c", "share_of_atoms": 0.9, "formation_energy_eV_per_atom": -2.743, "structure_is_from": "the Materials Project"}, {"formula": "Sn", "share_of_atoms": 0.1}], "energy_above_that_mixture_meV_per_atom": 108}, "measured": ["Measured on TaSnO3 (Pm-3m): volume 11.68 Å³/atom (diffraction)."], "structure": {"cell": {"a": 5.303, "b": 9.185, "c": 7.049, "beta": 103.35}, "sites": [["Sn", "2a", 0, 0, 0], ["Sn", "2a", 0, 0.3326, 0], ["Ta", "2b", 0, 0.1632, 0.5], ["Ta", "2b", 0, 0.5016, 0.5], ["O", "4c", 0.0486, 0.3298, 0.3336], ["O", "4c", 0.1436, 0.0267, 0.3299], ["O", "4c", 0.1517, 0.6284, 0.3395]], "relaxed_in": "r²SCAN", "before_relaxation": {"source": "a calculated one from the Alexandria database", "space_group": "C2", "cell": {"a": 5.367, "b": 9.333, "c": 7.144, "beta": 103.12}, "sites": [["Sn", "2a", 0, 0, 0], ["Sn", "2a", 0, 0.3303, 0], ["Ta", "2b", 0, 0.1586, 0.5], ["Ta", "2b", 0, 0.4964, 0.5], ["O", "4c", 0.0446, 0.3253, 0.334], ["O", "4c", 0.1469, 0.0252, 0.3298], ["O", "4c", 0.155, 0.621, 0.3398]]}}, "notes_on_the_results": {"notes": ["The states at the Fermi level are averaged over about 0.1 eV. The mesh of k-points doesn't resolve so few, so they and the Sommerfeld coefficient are only rough.", "Through its 6 O, each Ta shares edges with 3 Ta. That count leaves out Sn.", "Another structure of this formula, one from the Materials Project in space group Pm-3m, lies 307 meV per atom above the crystal.", "No lower state came from starting with parallel or opposed spins.", "Any gap is under 0.05 eV, as the valence and conduction bands touch or nearly do. They are at most 0.03 eV apart.", "With spin–orbit coupling it has no gap, as the valence and conduction bands touch.", "Its bands, in r²SCAN, touch or overlap only slightly, and that functional can close a real gap."]}, "run_times": {"relaxation_and_ground_state": ["The learned potential PET-MAD, first guess at the structure, which DFT may not use (10 atoms): 18 s on 4 vCPUs (Intel Xeon).", "r²SCAN single point, 7 runs (10 atoms): from 12 s (63 k-points, spin-polarised) to 20 s (120 k-points, spin-polarised, light settings) on 4 vCPUs (AMD EPYC), summing to 1.8 min.", "r²SCAN single point, 5 runs: from 9 s (20 atoms, 60 k-points, spin-polarised, light settings) to 14 s (10 atoms, 640 k-points) on 16 vCPUs (AMD EPYC), summing to 56 s.", "r²SCAN relaxation, 2 runs (10 atoms): 9 s (245 k-points, 2 steps) and 10 s (135 k-points, 6 steps) on 16 vCPUs (AMD EPYC).", "r²SCAN single point with band energies, 3 runs (10 atoms, 300 k-points): from 10 s (bands at 38 k-points) to 51 s (bands at 1,277 k-points) on 16 vCPUs, summing to 77 s.", "r²SCAN single point with band energies, 2 runs (10 atoms, 300 k-points): 24 s (bands at 17 k-points) and 25 s (bands at 16 k-points) on 4 vCPUs (AMD EPYC).", "r²SCAN single point with density of states (10 atoms, 147 k-points, 1,176-point k-mesh for the density of states): 15 s on 16 vCPUs (AMD EPYC).", "r²SCAN+SOC single point with density of states (10 atoms, 147 k-points, 1,176-point k-mesh for the density of states): 86 s on 16 vCPUs (AMD EPYC).", "r²SCAN+SOC single point with band energies, 2 runs (10 atoms, 147 k-points): 14 s (bands at 11 k-points) and 72 s (with a search for the band edges over many further k-points) on 16 vCPUs (AMD EPYC).", "Together these used 1.7 vCPU-hours."]}}